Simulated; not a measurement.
{"material": "perovskite SrTiO₃ with 1 Zr for Ti in 4 formula units, as a (110) film clamped to the lattice of SrRuO₃", "wanted": "its permittivity, soft modes and gap, as a capacitor's dielectric", "series": ["perovskite SrTiO₃ with 1 Zr for Ti in 4 formula units, as a (hkl) film clamped to the lattice of SrRuO₃: the film's plane changes", "perovskite SrTiO₃ with 1 M for Ti in 4 formula units, as a (110) film clamped to the lattice of SrRuO₃: M changes"], "method": "Plane-wave PAW DFT in VASP 6.6.1 (a patched build, r10), at 0 K and without spin, in a neutral periodic cell, Sr₄Ti₃ZrO₁₂. It has a cutoff of 600 eV, mostly the GW potentials, a correction for Pulay stress, and 16 k-points, moved a quarter of a step off Γ. The learned potential PET-MAD searched for distortions from 33 shaken starts, and PBEsol relaxed its lowest 3 minima and went on from the lowest. Each functional relaxed the atoms and the lattice itself, and went on downhill wherever a vibration at Γ was unstable, alone or with a strain, whose stiffness was taken from the learned potential. So only distortions with this cell's period were tried. The film is a bulk cell with no surfaces, which can stretch and shear out of its plane. Its strain is counted from the stress-free cell's lattice in the same functional, made cubic at its own volume, and is positive in tension. The electrode gives only its lattice, which is relaxed in that functional without spin. The misfit is between the two crystals' lattices, each averaged to its ideal phase's symmetry. Force constants are by central differences: along all 57 directions in PBEsol, and along the soft and polar ones (15 in r²SCAN+rVV10 and 19 in the LDA) in the others, with PBEsol's between the rest. Optical permittivities and Born charges are by perturbation theory, which VASP doesn't have for meta-GGAs. So each permittivity that is labelled r²SCAN+rVV10 has that functional's structure and forces, but PBEsol's optical part and Born charges on that structure. For fields of 1 MV/cm, the atoms are relaxed at fixed strain under the field's forces on their zero-field Born charges, with the symmetry that the field leaves. Gaps are on a finer mesh through Γ. A hybrid's is for the r²SCAN+rVV10 structure, as PBEsol's gap there plus the hybrid's change from it on a coarse mesh. The dielectric-dependent hybrid is PBE0 with its share of exact exchange set to 1 over PBEsol's mean optical permittivity there.", "definitions": "Permittivities are relative and at fixed strain, for one domain with classical ions at 0 K, and have no part from moving walls, hopping defects or carriers. a, b and c are the conventional axes of the ideal perovskite structure, as this cell deforms them. Where it shears them, values along a, b and c are along the three perpendicular directions that lie nearest to them. A mean is a third of the trace. A numerical range is for every force constant being 0.1 eV/Å² stiffer or softer, and a permittivity is given as over a value where a direction that carries a dipole is too flat to resolve. The permittivity between two fields is the change in electric displacement over the change in field, each applied to the relaxed cell. An axis's soft mode is the lowest transverse vibration that gives at least a tenth of the ions' permittivity along it, or else the one that gives most. Where several give about a tenth, a slight change in the forces can change which that is. Even with no strain, a film's plane can split equal vibrations, and so their share. A negative frequency is an imaginary one. A polar distortion is one that allows a polarisation which the ions on their ideal sites wouldn't, and may be only a dopant's off-centring. Shifts are from the nearest ideal sites, less the anions' mean shift. Their polarisation has no part from the electrons, and includes that of the atoms that move around a dopant or vacancy, which isn't ferroelectricity. Space groups hold within 0.012 Å, and coordinations are Hoppe's effective ones. A cell's framework is the bonds of the cations on Ti's sites, up to 1.3 times each one's mean length. The cell counts as its phase while it keeps most of the ideal framework's bonds, gains few others, and keeps roughly its shape, so it may be tilted, distorted, or rebuilt around a dopant.", "known_errors": ["Against measurements, where the first method is judged by marks that were set beforehand. In these checks alone, a cell with any polar distortion counts as having a 1/ε of 0, since none of the measured crystals is ferroelectric.", "1/ε of titanates and KTaO₃ at room temperature, in r²SCAN+rVV10, PBEsol and the LDA: 5 values are off by a mean 46%, 61% and 32%, or with signs −43%, −61% and −12% (mark 20%). That misses. Scored again afterwards, with each polar cell's own permittivity: 5 values are off by a mean 36%, 42% and 32%, or with signs −33%, −41% and −12%.", "1/ε of rutile, titanates and BaZrO₃ under 50 K, in r²SCAN+rVV10, PBEsol and the LDA: 6 values are off by a mean 32%, 49% and 31%, or with signs −27%, −49% and −2.7% (mark 20%). That misses.", "1/ε between undoped oxides or their axes, in r²SCAN+rVV10, PBEsol and the LDA: 20 changes are off by 23%, 24% and 26% of their mean size (mark 50%); the sign is right in 20, 20 and 20 of 20 (mark 80%). That passes. Scored again afterwards, with each polar cell's own permittivity: 20 changes are off by 24%, 26% and 26% of their mean size; the sign is right in 20, 19 and 20 of 20.", "1/ε with doping or alloying, in rutile, perovskites and MgO, where Al in rutile has only a sign, in r²SCAN+rVV10, PBEsol and the LDA: 7 changes are off by 132%, 122% and 136% of their mean size (mark 50%); the sign is right in 8, 5 and 7 of 10 (mark 80%). That misses. Scored again afterwards, with each polar cell's own permittivity: 7 changes are off by 62%, 72% and 63% of their mean size; the sign is right in 8, 6 and 7 of 10.", "Whether a crystal, alloy or strained film is ferroelectric when cold, in r²SCAN+rVV10, PBEsol and the LDA: it's right in 17, 15 and 17 of 19 (mark 80%). That passes.", "Anatase's soft mode under strain, with no measurement on strained rutile, in r²SCAN+rVV10, PBEsol and the LDA: 3 changes are off by 113%, 121% and 62% of their mean size (mark 50%); the sign is right in 3, 3 and 3 of 3 (mark 100%). That misses.", "SrTiO₃'s permittivity between ±1 MV/cm at room temperature, from a fit that is probably extrapolated, and which of two directions in rutile a field lowers more, in r²SCAN+rVV10, PBEsol and the LDA: 1 value is off by 39%, 54% and 17%, or with signs 39%, 54% and 17% (mark 30%); the sign is right in 1, 1 and 1 of 1 (mark 100%). That misses.", "Undoped oxides' soft modes at room temperature, in r²SCAN+rVV10, PBEsol and the LDA: 11 values are off by a mean 17%, 27% and 15%, or with signs −14%, −27% and −9% (mark 15%). That misses.", "Lattice constants from rutile to RuO₂, IrO₂ and SnO₂, in r²SCAN+rVV10, PBEsol and the LDA: 6 changes are off by 10%, 17% and 16% of their mean size (mark 20%); the sign is right in 6, 6 and 6 of 6 (mark 100%). That passes.", "Undoped oxides' lattice constants at room temperature, in r²SCAN+rVV10, PBEsol and the LDA: 12 values are off by a mean 0.2%, 0.3% and 1.2%, or with signs −0.2%, −0.3% and −1.2% (mark 0.5%). That passes.", "Undoped oxides' optical permittivity, which for the first method is PBEsol's on its structure, in r²SCAN+rVV10, PBEsol and the LDA: 7 values are off by a mean 15%, 16% and 15%, or with signs 15%, 16% and 15% (mark 10%). That misses.", "Undoped oxides' gaps, mostly optical ones, in HSE06, the dielectric-dependent hybrid, r²SCAN+rVV10, PBEsol and the LDA: 18 values are off by a mean 8%, 6%, 29%, 42% and 40%, or with signs −2.6%, 3.0%, −29%, −42% and −40% (mark 10%); 11 changes are off by 38%, 20%, 38%, 48% and 43% of their mean size (mark 50%); the sign is right in 10, 11, 10, 9 and 10 of 11 (mark 80%). That passes.", "Undoped SrTiO₃ is slightly ferroelectric here in r²SCAN+rVV10 and PBEsol, but not in the LDA, so a change that undoes this can raise its permittivity. The real crystal isn't polar even when cold, because of its ions' quantum motion, which is left out here.", "A ferroelectric cell's permittivity is that of one frozen domain. So a dopant or strain that makes it more polar can lower it here, and yet raise it at room temperature, by bringing the Curie point nearer. No such permittivity has a check against measurements.", "A finer k-mesh moved a soft mode's force constant by up to 0.1 eV/Å² in rutile, anatase and SrTiO₃, which is about 3% of a permittivity of 100, and 30% of one of 1,000. Equivalent axes can differ by as much. Four cases were repeated whole on finer meshes, which moved their gaps by under 1%.", "In the first 63 repeats in Quantum ESPRESSO, with other potentials, PBEsol's 1/ε differed by a median 3%. Soft crystals differed more: KTaO₃'s permittivity was about 330 here and 2,500 there, and BaO's 109 and 75.", "A doped cell is one arrangement, and not an average over them. So the arrangement, and the cell's shape, can decide the sign of a change, and of a trend with the share.", "The learned potential slightly favours polar forms. Of the first 135 cells that were searched again from another seed, two ended lower, by 1 and 4 meV per formula unit. "], "doubts": ["Some of these results are doubtful; see the notes after them."], "static_permittivity_normal_to_the_film": {"r²SCAN+rVV10": 135, "PBEsol": 110, "LDA": 173}, "static_permittivity_along_a_b_c": {"r²SCAN+rVV10": [102, 118, 77.7], "PBEsol": [86.6, 101, 68.9], "LDA": [131, 194, 121]}, "mean_static_permittivity": {"r²SCAN+rVV10": 99.3, "PBEsol": 85.5, "LDA": 148}, "principal_static_permittivities": {"r²SCAN+rVV10": [77.6, 84.2, 136], "PBEsol": [68.4, 76.7, 111], "LDA": [110, 132, 203]}, "optical_permittivity_along_a_b_c": {"PBEsol on the r²SCAN+rVV10 structure": [5.65, 5.65, 5.68], "PBEsol": [5.62, 5.62, 5.63], "LDA": [5.72, 5.74, 5.75]}, "normal to the film": {"static_permittivity's_numerical_range": {"r²SCAN+rVV10": [120, 220], "PBEsol": [98.2, 163], "LDA": [150, "no upper bound"]}, "permittivity_between_fields_of_±1_MV_per_cm": {"r²SCAN+rVV10": 229, "PBEsol": 245, "LDA": 209}, "polarisation_gained_in_each_field_uC_per_cm2": {"r²SCAN+rVV10": [20.81, 19.64], "PBEsol": [23.36, 19.9], "LDA": [19.1, 17.72]}, "energy_stored_in_each_field_J_per_cm3": {"r²SCAN+rVV10": [3.23, 3.03], "PBEsol": [5.23, 5.66], "LDA": [3.81, 3.94]}}, "soft_mode_along_a_b_c_per_cm": {"r²SCAN+rVV10": [101, 44, 137], "PBEsol": [131, 46, 94], "LDA": [92, 39, 89]}, "its_share_of_the_ions'_permittivity": {"r²SCAN+rVV10": [0.18, 0.18, 0.23], "PBEsol": [0.11, 0.18, 0.13], "LDA": [0.41, 0.33, 0.24]}, "the_cell's_lowest_and_highest_optical_vibration_per_cm": {"PBEsol": [46, 837]}, "gap_eV": {"r²SCAN+rVV10": 2.7, "PBEsol": 2.38, "LDA": 2.22, "HSE06": 3.84, "dielectric-dependent hybrid": 3.92}, "dielectric-dependent_hybrid's_share_of_exact_exchange": 0.177, "space_group": {"r²SCAN+rVV10": "P1, with a polar distortion", "PBEsol": "P1, with a polar distortion", "LDA": "P1, with a polar distortion"}, "a_b_c_A": {"r²SCAN+rVV10": [3.944, 3.947, 3.91], "PBEsol": [3.939, 3.941, 3.9], "LDA": [3.894, 3.911, 3.864]}, "angles_deg": {"r²SCAN+rVV10": [89.9, 89.9, 89.0], "PBEsol": [90.0, 90.0, 88.8], "LDA": [89.9, 89.9, 88.9]}, "volume_per_formula_unit_A3": {"r²SCAN+rVV10": 60.85, "PBEsol": 60.53, "LDA": 58.84}, "mean_polar_shift_of_Ti_along_a_b_c_A": {"r²SCAN+rVV10": [-0.054, 0.051, -0.05], "PBEsol": [-0.065, 0.06, -0.058], "LDA": [-0.045, 0.039, -0.038]}, "polarisation_of_the_ions'_shifts_by_formal_charges_uC_per_cm2": {"r²SCAN+rVV10": 11.1, "PBEsol": 13.6, "LDA": 9.2}, "mean_angle_at_the_anions_that_join_octahedra_deg": {"r²SCAN+rVV10": 165.8, "PBEsol": 164.4, "LDA": 164.2}, "as_a_film": {"normal_along_a_b_c": [0.71, 0.71, 0.0], "electrode's_a_A": {"r²SCAN+rVV10": [3.91], "PBEsol": [3.9], "LDA": [3.864]}, "strain_of_a_that_sets_the_plane_percent": {"r²SCAN+rVV10": [-1.09], "PBEsol": [-1.2], "LDA": [-1.12]}, "mean_stress_in_the_plane_GPa": {"r²SCAN+rVV10": -4.2, "PBEsol": -4.1, "LDA": -4.2}, "energy_over_the_stress-free_cell_meV_per_formula_unit": {"r²SCAN+rVV10": 25.4, "PBEsol": 24.3, "LDA": 25.4}}, "what_explains_them_in_r²SCAN+rVV10": {"by_element": {"Sr": {"mean_bond_A": 2.711, "shortest_bond_A": 2.52, "coordination": 10.4, "largest_shift_A": 0.11, "mean_PBEsol_born_charge_along_a_b_c_e": [2.52, 2.53, 2.55]}, "Zr": {"mean_bond_A": 2.058, "shortest_bond_A": 2.036, "coordination": 6.0, "largest_shift_A": 0.03, "mean_PBEsol_born_charge_along_a_b_c_e": [6.53, 6.47, 6.64]}, "Ti": {"mean_bond_A": 1.945, "shortest_bond_A": 1.881, "coordination": 5.8, "largest_shift_A": 0.11, "mean_PBEsol_born_charge_along_a_b_c_e": [6.57, 6.6, 6.71]}, "O": {"largest_shift_A": 0.36, "mean_PBEsol_born_charge_along_a_b_c_e": [-3.03, -3.03, -3.08]}}, "framework's_bonds": {"ideal": 24, "lost": 0, "new": 0}, "valence_edge": {"over_the_mean_potential_at_the_oxygen_cores_eV": 121.97, "elements'_shares": {"O": 0.97}}, "conduction_edge": {"over_the_mean_potential_at_the_oxygen_cores_eV": 124.67, "elements'_shares": {"Ti": 0.91, "O": 0.07}}}, "changes": {"from": "perovskite SrTiO₃ with 1 Zr for Ti in 4 formula units, as a (110) film at 0% biaxial strain", "1000 over the static permittivity normal to the film": {"r²SCAN+rVV10": -4.7, "PBEsol": -3.9, "LDA": -1.7, "methods_agree_on_the_sign": "yes"}, "1000 over the mean static permittivity": {"r²SCAN+rVV10": -2.3, "PBEsol": -1.8, "LDA": -2.7, "methods_agree_on_the_sign": "yes"}, "the permittivity between fields of ±1 MV/cm normal to the film": {"r²SCAN+rVV10": 4.0, "PBEsol": -4.0, "LDA": -9.0, "methods_agree_on_the_sign": "too close to tell"}, "the gap, in eV": {"r²SCAN+rVV10": -0.01, "PBEsol": -0.01, "LDA": 0.0, "HSE06": -0.01, "dielectric-dependent hybrid": -0.02, "methods_agree_on_the_sign": "too close to tell"}}, "r²SCAN+rVV10_structure": {"cell_A": [[3.978, 3.983, 0.007], [3.91, -3.91, 0.0], [0.0, 0.0, -7.819]], "fractional_positions": {"Sr": "0.0023 0.9899 0.4926; 0.9957 0.9991 0.0111; 0.4991 0.4884 0.4943; 0.5023 0.5006 0.0099", "Zr": "0.0004 0.4989 0.7499", "Ti": "0.9999 0.4866 0.2503; 0.5004 0.9987 0.7574; 0.4987 0.9869 0.2562", "O": "0.0408 0.5142 0.4897; 0.9602 0.5022 0.0086; 0.2980 0.2846 0.7641; 0.4627 0.0023 0.4950; 0.2452 0.2506 0.2323; 0.5370 0.0058 0.9996; 0.2197 0.8000 0.7692; 0.2551 0.7517 0.2282; 0.7796 0.2054 0.7267; 0.7030 0.7204 0.7316; 0.7491 0.2563 0.2685; 0.7508 0.7573 0.2652"}}, "notes_on_the_results": {"doubts": ["In r²SCAN+rVV10, PBEsol and the LDA a vibration that carries a dipole is so soft that the static permittivity normal to the film is uncertain by more than 20%.", "The dopants have one of several orientations to the film, the same at every strain. In the stress-free cell, PBEsol's permittivity is 104 normal to this plane, and 77.7 to 114 over the planes that are equivalent without dopants or distortions.", "In r²SCAN+rVV10, PBEsol and the LDA a field of 1 MV/cm seems to switch the cell to another polarisation or form, which may even lie slightly lower, so the permittivity between the fields includes that jump, and may not be reversible.", "In r²SCAN+rVV10, PBEsol and the LDA the cell is polar, so its permittivity may be a frozen ferroelectric's, and far from that at room temperature."]}, "run_times": ["a search with the learned potential PET-MAD, 3 runs (20 atoms): 105 to 127 s each on 16 vCPUs (AMD EPYC).", "PBEsol relaxation in VASP, 9 runs (20 atoms): 190 to 1,332 s each on 16 vCPUs (AMD EPYC, Intel Xeon).", "PBEsol forces on displaced atoms in VASP, 14 runs (20 atoms): 629 to 1,348 s each on 16 vCPUs (AMD EPYC, Intel Xeon).", "r²SCAN+rVV10 relaxation in VASP, 4 runs (20 atoms): 583 to 2,132 s each on 16 vCPUs (AMD EPYC, Intel Xeon).", "PBEsol permittivity and Born charges by perturbation theory in VASP, 3 runs (20 atoms): 522 to 721 s each on 16 vCPUs (AMD EPYC).", "r²SCAN+rVV10 forces on displaced atoms in VASP, 16 runs (20 atoms): 438 to 995 s each on 16 vCPUs (AMD EPYC).", "r²SCAN+rVV10 relaxation under constant forces in VASP, 9 runs (20 atoms): 507 to 1,523 s each on 16 vCPUs (AMD EPYC, Intel Xeon).", "r²SCAN+rVV10 levels on a fine mesh in VASP (20 atoms): 298 s on 16 vCPUs (AMD EPYC).", "PBEsol relaxation under constant forces in VASP, 2 runs (20 atoms): 552 to 929 s each on 16 vCPUs (AMD EPYC).", "PBEsol levels on a fine mesh in VASP, 3 runs (20 atoms): 186 to 244 s each on 16 vCPUs (AMD EPYC).", "LDA relaxation in VASP, 3 runs (20 atoms): 452 to 1,963 s each on 16 vCPUs (AMD EPYC).", "LDA forces on displaced atoms in VASP, 6 runs (20 atoms): 547 to 789 s each on 16 vCPUs (AMD EPYC).", "LDA permittivity and Born charges by perturbation theory in VASP (20 atoms): 617 s on 16 vCPUs (Intel Xeon).", "LDA relaxation under constant forces in VASP, 2 runs (20 atoms): 656 to 726 s each on 16 vCPUs (AMD EPYC).", "LDA levels on a fine mesh in VASP (20 atoms): 190 s on 16 vCPUs (AMD EPYC).", "HSE06 single point in VASP, 2 runs (20 atoms): 492 to 494 s each on 32 vCPUs (AMD EPYC, Intel Xeon).", "dielectric-dependent hybrid single point in VASP (20 atoms): 402 s on 32 vCPUs (AMD EPYC)."]}